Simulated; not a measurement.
{"formula": "Cs2Zn(N3)4", "space_group": "Pca2_1", "property": "band gap", "method": {"name": "HSE06, without phonons or spin–orbit coupling, but for the values that name the coupling", "program": "dft", "known_error": "In our tests on crystals other than halides to which it gave 4 to 6 eV, HSE06 missed 14 measured band gaps by 0.4 eV on average, nearly always too narrow, and 28 edges of absorption by as much, either way."}, "notes": ["Coordinates of k are in the reciprocal axes of the conventional cell.", "The remaining notes are on the crystal's structure and ground state.", "r²SCAN makes azides too stable beside N₂. So an azide can seem stable though the real one would release energy by giving off N₂."], "structure": {"cell": {"a": 21.666, "b": 6.842, "c": 7.443}, "sites": [["Cs", "4a", 0.0154, 0.1769, 0], ["Cs", "4a", 0.1953, 0.181, 0.2552], ["Zn", "4a", 0.1309, 0.571, 0.7665], ["N", "4a", 0.0561, 0.2309, 0.413], ["N", "4a", 0.0572, 0.3384, 0.5331], ["N", "4a", 0.056, 0.4481, 0.6571], ["N", "4a", 0.0945, 0.8062, 0.2008], ["N", "4a", 0.1089, 0.6724, 0.1157], ["N", "4a", 0.1073, 0.8576, 0.7381], ["N", "4a", 0.1239, 0.5321, 0.0308], ["N", "4a", 0.1354, 0.0009, 0.775], ["N", "4a", 0.1599, 0.1468, 0.8109], ["N", "4a", 0.2059, 0.5347, 0.6188], ["N", "4a", 0.2286, 0.6801, 0.5581], ["N", "4a", 0.2482, 0.8165, -0.0028]], "relaxed_in": "r²SCAN", "starting_structure": "a measured one from the Crystallography Open Database"}, "values": {"band_gap_eV": 5.3, "gap_type": "direct", "valence_top_at": "zone-boundary point k = (0, 0.5, 0)", "conduction_bottom_at": "zone-boundary point k = (0, 0.5, 0)", "least_direct_gap_eV": 5.3, "band_gap_with_spin_orbit_eV": 5.29}, "ground_state": {"method": "r²SCAN", "program": "dft", "energy_above_hull_meV_per_atom": 166, "band_gap_eV": 4.35, "magnetic_order": "none"}, "notes_on_the_results": {"notes": ["The conduction bands are as low at a point near k = (0, 0.5, 0.17), to within 0.01 eV.", "The gap with spin–orbit coupling is HSE06's, less the 0.01 eV that the coupling takes from the gap in r²SCAN on this structure."]}, "run_times": {"this_property": ["HSE06 single point with band energies (60 atoms, 9 k-points, bands at 8 k-points): 93 s on 32 vCPUs (AMD EPYC).", "r²SCAN+SOC single point with band energies (60 atoms, 12 k-points, with a search for the band edges over many further k-points): 8.6 min on 16 vCPUs (AMD EPYC).", "Together these used 3.1 vCPU-hours.", "Of these, the runs added for a study of the band edges with spin–orbit coupling (methods run: r²SCAN+SOC) used 2.3 vCPU-hours.", "A calculation may also rest on runs that weren't added for it."]}}